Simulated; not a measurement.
{"series": "Core levels of the products of the adsorption of SiHCl3 on Si₀.₅Ge₀.₅(100)", "what_changes": "how the surface is ended", "about": "These values are gathered from the members' own records, and the series may have further members that aren't given here. A pair of members is compared in the methods that have both. The methods disagree on it if two put it in opposite orders, each by more than any stated margin, and it's otherwise too close to tell if one is within that margin. Signs are counted likewise. A percentage is null where the mean size is within the margin. Agreement between methods doesn't show that they're right.", "quantities": [{"quantity": "Si 2p3/2 binding energy from the clean face's vacuum level, in eV", "methods_and_checks": ["Plane-wave PAW DFT in VASP 6.6.1, as the difference of total energies with and without a core hole, corrected on a surface for the hole's periodic images. Each functional takes the same structure, which r²SCAN+rVV10 in our DFT code relaxed, mostly from a learned potential's proposal. Each element's binding energies are tied to one measured line, so the functionals' agreement on their size shows little, and it's their changes between members that test them. The runs have a frozen core, and on our test molecules r²SCAN's 2p shifts of Al, Si, P and S were on average 6 to 7% larger than all-electron PySCF's, by up to 0.6 eV, and some metals' were off by as large a share or more. A small shift whose initial- and final-state parts nearly cancel can be off by a larger one. A member with unlike atoms of an element gives the sort that its note names. Unless the quantity names an element, that atom can be of another element from one member to the next, as the one that binds comes first. Outside metals each face has its own zero, its vacuum level, so a change of binding energy between faces includes that of their potentials, and spectra wouldn't show it as it stands. Members can differ in their site and coverage, and their own records have the known errors."], "members": [{"member": "bare Si₀.₅Ge₀.₅(100), with buckled dimers (p(2×2))", "note": "2p3/2 of Si in Cl2HSi, bonded to H and 2 Cl, and to Ge of the surface; its sort is unchecked against measurements", "r²SCAN": 106.71, "HSE06": 106.74, "PBEsol": 106.55}, {"member": "Si₀.₅Ge₀.₅(100), with OH on each dimer's Si and H on its Ge, on alternate sides of the row", "note": "2p3/2 of Si in Cl3Si, bonded to 3 Cl, and to O of the surface; its sort is unchecked against measurements", "r²SCAN": 108.19, "HSE06": 108.29, "PBEsol": 107.94}], "agreement": {"margin": 0.1, "all methods": {"on_each_member's_sign": {"agree": 2, "disagree": 0}, "on_each_pair's_order": {"agree": 1, "disagree": 0}}, "HSE06 against r²SCAN": {"on_each_member's_sign": {"agree": 2, "disagree": 0}, "on_each_pair's_order": {"agree": 1, "disagree": 0}, "mean_difference": 0.065, "mean_absolute_difference_as_percent_of_the_mean_size": 0.1, "mean_absolute_difference_in_changes_between_members_as_percent_of_their_mean_size": 4.7}, "PBEsol against r²SCAN": {"on_each_member's_sign": {"agree": 2, "disagree": 0}, "on_each_pair's_order": {"agree": 1, "disagree": 0}, "mean_difference": -0.205, "mean_absolute_difference_as_percent_of_the_mean_size": 0.2, "mean_absolute_difference_in_changes_between_members_as_percent_of_their_mean_size": 6.1}}}, {"quantity": "shift from free SiHCl3's Si bonded to H and 3 Cl, in eV", "methods_and_checks": ["Plane-wave PAW DFT in VASP 6.6.1, as the difference of total energies with and without a core hole, corrected on a surface for the hole's periodic images. Each functional takes the same structure, which r²SCAN+rVV10 in our DFT code relaxed, mostly from a learned potential's proposal. Each element's binding energies are tied to one measured line, so the functionals' agreement on their size shows little, and it's their changes between members that test them. The runs have a frozen core, and on our test molecules r²SCAN's 2p shifts of Al, Si, P and S were on average 6 to 7% larger than all-electron PySCF's, by up to 0.6 eV, and some metals' were off by as large a share or more. A small shift whose initial- and final-state parts nearly cancel can be off by a larger one. A member with unlike atoms of an element gives the sort that its note names. Unless the quantity names an element, that atom can be of another element from one member to the next, as the one that binds comes first. Outside metals each face has its own zero, its vacuum level, so a change of binding energy between faces includes that of their potentials, and spectra wouldn't show it as it stands. Members can differ in their site and coverage, and their own records have the known errors."], "members": [{"member": "bare Si₀.₅Ge₀.₅(100), with buckled dimers (p(2×2))", "note": "2p3/2 of Si in Cl2HSi, bonded to H and 2 Cl, and to Ge of the surface; counted from free SiHCl3's Si bonded to H and 3 Cl; its sort is unchecked against measurements", "r²SCAN": -2.84, "HSE06": -2.87, "PBEsol": -2.84}, {"member": "Si₀.₅Ge₀.₅(100), with OH on each dimer's Si and H on its Ge, on alternate sides of the row", "note": "2p3/2 of Si in Cl3Si, bonded to 3 Cl, and to O of the surface; counted from free SiHCl3's Si bonded to H and 3 Cl; its sort is unchecked against measurements", "r²SCAN": -1.36, "HSE06": -1.32, "PBEsol": -1.44}], "agreement": {"margin": 0.1, "all methods": {"on_each_member's_sign": {"agree": 2, "disagree": 0}, "on_each_pair's_order": {"agree": 1, "disagree": 0}}, "HSE06 against r²SCAN": {"on_each_member's_sign": {"agree": 2, "disagree": 0}, "on_each_pair's_order": {"agree": 1, "disagree": 0}, "mean_difference": 0.005, "mean_absolute_difference_as_percent_of_the_mean_size": 1.7, "mean_absolute_difference_in_changes_between_members_as_percent_of_their_mean_size": 4.7}, "PBEsol against r²SCAN": {"on_each_member's_sign": {"agree": 2, "disagree": 0}, "on_each_pair's_order": {"agree": 1, "disagree": 0}, "mean_difference": -0.04, "mean_absolute_difference_as_percent_of_the_mean_size": 1.9, "mean_absolute_difference_in_changes_between_members_as_percent_of_their_mean_size": 5.4}}}, {"quantity": "Cl 2p3/2 binding energy from the clean face's vacuum level, in eV", "methods_and_checks": ["Plane-wave PAW DFT in VASP 6.6.1, as the difference of total energies with and without a core hole, corrected on a surface for the hole's periodic images. Each functional takes the same structure, which r²SCAN+rVV10 in our DFT code relaxed, mostly from a learned potential's proposal. Each element's binding energies are tied to one measured line, so the functionals' agreement on their size shows little, and it's their changes between members that test them. The runs have a frozen core, and on our test molecules r²SCAN's 2p shifts of Al, Si, P and S were on average 6 to 7% larger than all-electron PySCF's, by up to 0.6 eV, and some metals' were off by as large a share or more. A small shift whose initial- and final-state parts nearly cancel can be off by a larger one. A member with unlike atoms of an element gives the sort that its note names. Unless the quantity names an element, that atom can be of another element from one member to the next, as the one that binds comes first. Outside metals each face has its own zero, its vacuum level, so a change of binding energy between faces includes that of their potentials, and spectra wouldn't show it as it stands. Members can differ in their site and coverage, and their own records have the known errors."], "members": [{"member": "bare Si₀.₅Ge₀.₅(100), with buckled dimers (p(2×2))", "note": "2p3/2 of Cl, bonded to Si of the surface; its sort is unchecked against measurements", "r²SCAN": 203.92, "HSE06": 203.85, "PBEsol": 203.85}, {"member": "Si₀.₅Ge₀.₅(100), with OH on each dimer's Si and H on its Ge, on alternate sides of the row", "note": "2p3/2 of Cl in Cl3Si, bonded to Si; its sort is unchecked against measurements", "r²SCAN": 204.92, "HSE06": 204.95, "PBEsol": 204.87}], "agreement": {"margin": 0.1, "all methods": {"on_each_member's_sign": {"agree": 2, "disagree": 0}, "on_each_pair's_order": {"agree": 1, "disagree": 0}}, "HSE06 against r²SCAN": {"on_each_member's_sign": {"agree": 2, "disagree": 0}, "on_each_pair's_order": {"agree": 1, "disagree": 0}, "mean_difference": -0.02, "mean_absolute_difference_as_percent_of_the_mean_size": 0.0, "mean_absolute_difference_in_changes_between_members_as_percent_of_their_mean_size": 10.0}, "PBEsol against r²SCAN": {"on_each_member's_sign": {"agree": 2, "disagree": 0}, "on_each_pair's_order": {"agree": 1, "disagree": 0}, "mean_difference": -0.06, "mean_absolute_difference_as_percent_of_the_mean_size": 0.0, "mean_absolute_difference_in_changes_between_members_as_percent_of_their_mean_size": 2.0}}}, {"quantity": "shift from free SiHCl3's Cl bonded to Si, in eV", "methods_and_checks": ["Plane-wave PAW DFT in VASP 6.6.1, as the difference of total energies with and without a core hole, corrected on a surface for the hole's periodic images. Each functional takes the same structure, which r²SCAN+rVV10 in our DFT code relaxed, mostly from a learned potential's proposal. Each element's binding energies are tied to one measured line, so the functionals' agreement on their size shows little, and it's their changes between members that test them. The runs have a frozen core, and on our test molecules r²SCAN's 2p shifts of Al, Si, P and S were on average 6 to 7% larger than all-electron PySCF's, by up to 0.6 eV, and some metals' were off by as large a share or more. A small shift whose initial- and final-state parts nearly cancel can be off by a larger one. A member with unlike atoms of an element gives the sort that its note names. Unless the quantity names an element, that atom can be of another element from one member to the next, as the one that binds comes first. Outside metals each face has its own zero, its vacuum level, so a change of binding energy between faces includes that of their potentials, and spectra wouldn't show it as it stands. Members can differ in their site and coverage, and their own records have the known errors."], "members": [{"member": "bare Si₀.₅Ge₀.₅(100), with buckled dimers (p(2×2))", "note": "2p3/2 of Cl, bonded to Si of the surface; counted from free SiHCl3's Cl bonded to Si; its sort is unchecked against measurements", "r²SCAN": -2.68, "HSE06": -2.75, "PBEsol": -2.74}, {"member": "Si₀.₅Ge₀.₅(100), with OH on each dimer's Si and H on its Ge, on alternate sides of the row", "note": "2p3/2 of Cl in Cl3Si, bonded to Si; counted from free SiHCl3's Cl bonded to Si; its sort is unchecked against measurements", "r²SCAN": -1.68, "HSE06": -1.64, "PBEsol": -1.72}], "agreement": {"margin": 0.1, "all methods": {"on_each_member's_sign": {"agree": 2, "disagree": 0}, "on_each_pair's_order": {"agree": 1, "disagree": 0}}, "HSE06 against r²SCAN": {"on_each_member's_sign": {"agree": 2, "disagree": 0}, "on_each_pair's_order": {"agree": 1, "disagree": 0}, "mean_difference": -0.015, "mean_absolute_difference_as_percent_of_the_mean_size": 2.5, "mean_absolute_difference_in_changes_between_members_as_percent_of_their_mean_size": 11.0}, "PBEsol against r²SCAN": {"on_each_member's_sign": {"agree": 2, "disagree": 0}, "on_each_pair's_order": {"agree": 1, "disagree": 0}, "mean_difference": -0.05, "mean_absolute_difference_as_percent_of_the_mean_size": 2.3, "mean_absolute_difference_in_changes_between_members_as_percent_of_their_mean_size": 2.0}}}, {"quantity": "shift from the substrate's own line, of a surface atom that the species has changed, in eV", "methods_and_checks": ["Plane-wave PAW DFT in VASP 6.6.1, as the difference of total energies with and without a core hole, corrected on a surface for the hole's periodic images. Each functional takes the same structure, which r²SCAN+rVV10 in our DFT code relaxed, mostly from a learned potential's proposal. Each element's binding energies are tied to one measured line, so the functionals' agreement on their size shows little, and it's their changes between members that test them. The runs have a frozen core, and on our test molecules r²SCAN's 2p shifts of Al, Si, P and S were on average 6 to 7% larger than all-electron PySCF's, by up to 0.6 eV, and some metals' were off by as large a share or more. A small shift whose initial- and final-state parts nearly cancel can be off by a larger one. A member with unlike atoms of an element gives the sort that its note names. Unless the quantity names an element, that atom can be of another element from one member to the next, as the one that binds comes first. Outside metals each face has its own zero, its vacuum level, so a change of binding energy between faces includes that of their potentials, and spectra wouldn't show it as it stands. Members can differ in their site and coverage, and their own records have the known errors."], "members": [{"member": "bare Si₀.₅Ge₀.₅(100), with buckled dimers (p(2×2))", "note": "3d5/2 of surface Ge bonded to 3 Si, and to Si of the species; its sort is unchecked against measurements", "r²SCAN": 0.19, "HSE06": 0.23, "PBEsol": 0.18}, {"member": "Si₀.₅Ge₀.₅(100), with OH on each dimer's Si and H on its Ge, on alternate sides of the row", "note": "2p3/2 of surface Si bonded to H, Si and 2 Ge; its sort is unchecked against measurements", "r²SCAN": 0.15, "HSE06": 0.14, "PBEsol": 0.1}], "agreement": {"margin": 0.1, "all methods": {"on_each_member's_sign": {"agree": 1, "disagree": 0, "too_close_to_tell": 1}, "on_each_pair's_order": {"agree": 0, "disagree": 0, "too_close_to_tell": 1}}, "HSE06 against r²SCAN": {"on_each_member's_sign": {"agree": 2, "disagree": 0}, "on_each_pair's_order": {"agree": 0, "disagree": 0, "too_close_to_tell": 1}, "mean_difference": 0.015, "mean_absolute_difference_as_percent_of_the_mean_size": 14.7, "mean_absolute_difference_in_changes_between_members_as_percent_of_their_mean_size": null}, "PBEsol against r²SCAN": {"on_each_member's_sign": {"agree": 1, "disagree": 0, "too_close_to_tell": 1}, "on_each_pair's_order": {"agree": 0, "disagree": 0, "too_close_to_tell": 1}, "mean_difference": -0.03, "mean_absolute_difference_as_percent_of_the_mean_size": 17.6, "mean_absolute_difference_in_changes_between_members_as_percent_of_their_mean_size": null}}}]}